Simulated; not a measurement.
{"formula": "InN", "space_group": "P6_3mc", "property": "point defect", "of": {"defect": "interstitial In"}, "method": {"name": "r²SCAN supercell at one k-point, searched from several starting structures in PBEsol, relaxed in VASP, given its energies by single points in our DFT code, corrected for its size, and set against HSE06's band edges, with VASP's changes of energy in a larger supercell of 140 atoms", "program": "VASP 6.6.1 for the supercells' structures, with our DFT code for their energies, our DFT code for the band edges and the permittivity, and pydefect 0.10.1 for the correction", "known_error": "This sort of defect wasn't checked systematically, but donors' levels deeper than 0.1 eV were 0.4 eV from measured ones on average, and anion vacancies' 0.6 eV; formation energies were 0.5 eV off for Schottky and Frenkel pairs, nearly all in halides, and a like calculation of neutral oxygen vacancies was 0.8 eV off; those tests had no larger supercell and no host whose gap r²SCAN closes. All those tests but the oxygen vacancies' had VASP's energies for the supercells, and not our DFT code's. The cells weren't relaxed again in our DFT code, which would usually change the energies only slightly."}, "caution": "Some of these results are doubtful; see the notes after them.", "structure": {"cell": {"a": 3.548, "c": 5.722}, "sites": [["In", "2b", "1/3", "2/3", 0], ["N", "2b", "1/3", "2/3", 0.3794]], "relaxed_in": "r²SCAN", "starting_structure": "a measured one from the Crystallography Open Database"}, "values": {"host_band_gap_eV": 0.67, "stable_charges": [3, 2, 1, 0], "further_charges_may_be_stable": true, "transition_levels": [{"charges": "+3/+2", "above_valence_band_eV": 0.63, "below_conduction_band_eV": 0.04, "kind": "shallow donor"}, {"charges": "+2/+1", "above_valence_band_eV": 0.66, "below_conduction_band_eV": 0.02, "kind": "shallow donor"}, {"charges": "+1/0", "above_valence_band_eV": 0.67, "below_conduction_band_eV": 0.0, "kind": "shallow donor"}], "formation_energy_with_fermi_level_at_valence_band_top_eV": {"+3": 0.71, "+2": 1.34, "+1": 2.0, "0": 2.66}, "formation_energy_with_fermi_level_in_mid_gap_eV": 1.71, "growth_for_these_energies": {"chemical_potentials_from_elements_at_0_K_eV": {"In": 0.0}, "in_equilibrium_with": ["elemental In"]}}, "ground_state": {"method": "r²SCAN", "program": "our DFT code", "energy_above_hull_meV_per_atom": 0, "magnetic_order": "none"}, "notes_on_the_results": {"notes": ["Charges from +3 to +1 were calculated, in a supercell of 72 atoms whose images lie 10.6 Å apart. There, at one mean-value k-point, away from Γ, VASP relaxed seven defect structures with PBEsol, and then, with r²SCAN, the best at each charge that the defect held. A relaxation stops, often at its first step in the second functional, once it is predicted to gain under 4 meV more in the first or 8 meV in the second, and that gain is counted. One that runs out of steps may have up to 50 meV left. The size correction (after Kumagai and Oba) uses a static permittivity of 13.3 to 15.8 by axis, from our DFT code's perturbation theory with r²SCAN. That functional gives this crystal a direct gap of only 0.07 eV, so the permittivity is a rough one, from a coarse k-mesh that avoids the points of high symmetry.", "Aligned by the mean electrostatic potential, HSE06's valence-band top lies 0.47 eV below r²SCAN's, and its conduction-band bottom 0.12 eV above r²SCAN's, whose gap is 0.08 eV with the supercell's settings. Unless it is said below, a deep level stays put while those edges move, so its depth changes by that edge's shift.", "The formation energies and levels are from single points in our DFT code with r²SCAN, at the same k-point, on the structures that VASP relaxed: the perfect cell's and the defect's at a charge of +3. The elements' energies are our DFT code's too, as the chemical potentials are. The structures, the spins, the orbitals that decide which states count, the band masses and the changes in the larger supercell are VASP's. So are r²SCAN's own gap and band edges above.", "With r²SCAN, VASP also relaxed the states that are stable or nearly so in a larger supercell, of 140 atoms whose images lie 13.6 Å apart, and corrected them likewise. That changed their energies by −0.26 eV at +3. The results include those changes, while the structures and any other state's energy are the first cell's. Counting from the valence-band top, the first cell alone gave (+3/+2) shallow, about 0.038 eV from the conduction-band bottom by a hydrogen-like model; (+2/+1) shallow, about 0.017 eV from the conduction-band bottom by a hydrogen-like model; (+1/0) shallow, under 0.01 eV from the conduction-band bottom by a hydrogen-like model. A still larger cell might move the formation energy by up to as much again, either way.", "The level (+3/+2) is shallow: no deeper state of its electron was found by a search that began in PBEsol, and a hydrogen-like model with a calculated band mass of 0.062 free-electron masses binds it by roughly 0.038 eV. The level (+2/+1) is shallow: no deeper state of its electron was found by a search that began in PBEsol, and a hydrogen-like model with a calculated band mass of 0.062 free-electron masses binds it by roughly 0.017 eV. The level (+1/0) is shallow: no supercell had that charge, and a hydrogen-like model with a calculated band mass of 0.062 free-electron masses binds it by under 0.01 eV.", "At a charge of +3, it has 6 N at 2.23 to 2.58 Å and 3 In at 2.66 Å.", "By these energies the crystal can't form from N₂ at 1000 K and 1 bar (−1.03 eV for N), so the growth that needs the least of that gas is taken, whether or not it is the best.", "No run was made at a charge of 0, so a deeper state there isn't ruled out. No run was made at a negative charge, since the search stops where PBEsol shows no level of the defect's own for more electrons, so such a state isn't ruled out.", "The size correction reaches 1.9 eV in the first supercell, so the energy at a charge of +3 is less sure. With so narrow a gap in r²SCAN the bands are far from parabolic, so the band mass is rough, and so is a shallow level's depth. Only the nearest neighbours are listed, so longer bonds may be left out.", "The remaining notes are on the crystal's structure and ground state.", "In r²SCAN, a gap as narrow as this crystal's is often half the real one, or less."]}, "run_times": {"this_property": ["Our DFT code, r²SCAN single point, 4 runs: from 3 s (4 atoms, 196 k-points) to 75 s (73 atoms, 1 k-point, charged cell) on 4 vCPUs, summing to 2.0 min.", "Our DFT code, HSE06 single point with band energies, 2 runs (4 atoms, 320 k-points): 15 s (bands at 1 k-point) and 22 s (bands at 3 k-points) on 16 vCPUs (AMD EPYC).", "Our DFT code, r²SCAN single point with band energies (4 atoms, 320 k-points, bands at 4 k-points): 4 s on 4 vCPUs (AMD EPYC).", "Our DFT code, r²SCAN DFPT permittivity and Born charges with their ground state (4 atoms, 144 k-points): 38 s on 4 vCPUs (AMD EPYC).", "Our DFT code, r²SCAN DFPT Γ-point phonons with their ground state (4 atoms, 144 k-points): 2.7 min on 4 vCPUs (AMD EPYC).", "pydefect, finite-size charge corrections, 9 runs: 2 to 3 s each on 4 vCPUs (AMD EPYC), summing to 22 s.", "Its runs, timed or not, include those on the perfect crystal, and any on an element, but not those behind its hull of competing phases."]}}